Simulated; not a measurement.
{"formula": "MoCr2", "space_group": "Cmcm", "property": "Bader charges", "method": {"name": "r²SCAN, with Bader's analysis of the density", "program": "our DFT code", "known_error": "In our tests on over 100 crystals, our DFT code's and VASP's mean charges of an element differed by 0.01 e in the median, and by about 0.3 e at most, in perchlorates, where our DFT code's match a calculation with all the electrons."}, "notes": ["A Bader charge is not an oxidation state: in a salt it's usually smaller, and in an alloy it also counts how the atoms share the space.", "Our own script averages the atoms' charges, and gives any maximum of the density on a bond between two like atoms of a non-metal or metalloid to those atoms.", "Electrons between the atoms, as in an electride, count as an atom's unless the density has a maximum there.", "The remaining notes are on the crystal's structure and ground state.", "r²SCAN puts the magnetic metals Cr, Fe and Co too low in energy beside many of their compounds, so one that has been made can seem unstable, most of all where that element is among its competing phases.", "r²SCAN can give a metal moments that are too large, or that the real one lacks, and can choose the wrong order."], "structure": {"cell": {"a": 3.014, "b": 12.769, "c": 4.243}, "sites": [["Mo", "4c", 0, 0.0853, 0.25], ["Cr", "4c", 0, 0.4167, 0.25], ["Cr", "4c", 0, 0.7488, 0.25]], "relaxed_in": "r²SCAN", "starting_structure": "a calculated one from the Alexandria database"}, "values": {"mean_charges_e": {"Mo": -0.33, "Cr": 0.16}, "mean_basin_volumes_Å3": {"Mo": 16.6, "Cr": 12.1}}, "ground_state": {"method": "r²SCAN", "program": "our DFT code", "energy_above_hull_meV_per_atom": 146, "magnetic_order": "antiferromagnetic"}, "run_times": {"this_property": ["Our DFT code, r²SCAN single point with Bader charges (12 atoms, 540 k-points, spin-polarised): 50 s on 16 vCPUs (Intel Xeon)."]}}